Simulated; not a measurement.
{"formula": "ThP2O7", "space_group": "Pa-3", "property": "shifts of the vibrations at Γ with pressure", "method": {"name": "harmonic modes at Γ, from force constants by perturbation theory in r²SCAN, in cells with 2% less and more volume, with the shape and atoms relaxed", "program": "The DFT code, with our own scripts for the modes and their slopes", "known_error": "In our tests on 14 insulators without moments, half of 62 measured slopes, all under 10 cm⁻¹ per GPa, were met within 0.4, and nine in ten within 1.1."}, "notes": ["A Grüneisen parameter is −d ln ν/d ln V, and a slope is that times the frequency over the bulk modulus, both at zero pressure and 0 K.", "A line whose frequency is imaginary or zero is given no shift.", "Under 50 cm⁻¹ neither a Grüneisen parameter nor a slope counts as a value, since a small error in the forces can change them much.", "In our tests, two codes' Grüneisen parameters differed by up to 0.15 for lines above 170 cm⁻¹, and mostly by up to 0.4 for those from 90 to 150, and none under 90 was compared. For a line near 90 cm⁻¹ that pressure softens fast, they were −5.9 and −4.4.", "Polar modes are taken at their transverse frequencies.", "An imaginary frequency means that in r²SCAN the crystal would distort along that vibration.", "A negative frequency is an imaginary one.", "The vibrations are calculated without spin–orbit coupling, which can shift them with such heavy atoms.", "The remaining notes are on the crystal's structure and ground state.", "A real form can lie above another if it is made at high pressure or temperature. DFT can also misrank two forms, as r²SCAN puts rutile above anatase, and hcp Co above bcc.", "The gap in r²SCAN is typically 20 to 30% too narrow, by our tests."], "caution": "Some of these results are doubtful; see the notes after them.", "values": {"highest_mode_slope_cm-1_per_GPa": null, "highest_mode_gruneisen_parameter": null, "least_gruneisen_parameter_of_modes_from_50_cm-1": null, "modes": [{"frequency_cm-1": -70, "symmetry": "Eu", "allowed_in": "neither Raman nor infrared", "gruneisen_parameter": null, "slope_cm-1_per_GPa": null, "kinetic_energy_and_motion": "O 90%; bends P₂O₇ groups"}, {"frequency_cm-1": -67, "symmetry": "Tu", "allowed_in": "infrared", "gruneisen_parameter": null, "slope_cm-1_per_GPa": null, "kinetic_energy_and_motion": "O 92%; bends P₂O₇ groups"}, {"frequency_cm-1": -60, "symmetry": "Tu", "allowed_in": "infrared", "gruneisen_parameter": null, "slope_cm-1_per_GPa": null, "kinetic_energy_and_motion": "O 93%; bends P₂O₇ groups"}, {"frequency_cm-1": 42, "symmetry": "Au", "allowed_in": "neither Raman nor infrared", "gruneisen_parameter": null, "slope_cm-1_per_GPa": null, "kinetic_energy_and_motion": "O 44%, Th 37%, P 19%"}, {"frequency_cm-1": 53, "symmetry": "Tu", "allowed_in": "infrared", "gruneisen_parameter": null, "slope_cm-1_per_GPa": null, "kinetic_energy_and_motion": "Th 47%, O 38%"}, {"frequency_cm-1": 67, "symmetry": "Eu", "allowed_in": "neither Raman nor infrared", "gruneisen_parameter": null, "slope_cm-1_per_GPa": null, "kinetic_energy_and_motion": "Th 58%, O 30%"}, {"frequency_cm-1": 84, "symmetry": "Tg", "allowed_in": "Raman", "gruneisen_parameter": null, "slope_cm-1_per_GPa": null, "kinetic_energy_and_motion": "O 99%; turns P₂O₇ groups"}, {"frequency_cm-1": 93, "symmetry": "Tu", "allowed_in": "infrared", "gruneisen_parameter": null, "slope_cm-1_per_GPa": null, "kinetic_energy_and_motion": "O 39%, Th 39%, P 22%"}, {"frequency_cm-1": 97, "symmetry": "Au", "allowed_in": "neither Raman nor infrared", "gruneisen_parameter": null, "slope_cm-1_per_GPa": null, "kinetic_energy_and_motion": "O 83%; bends P₂O₇ groups"}, {"frequency_cm-1": 116, "symmetry": "Tu", "allowed_in": "infrared", "gruneisen_parameter": null, "slope_cm-1_per_GPa": null, "kinetic_energy_and_motion": "O 91%; bends P₂O₇ groups"}, {"frequency_cm-1": 154, "symmetry": "Ag", "allowed_in": "Raman", "gruneisen_parameter": null, "slope_cm-1_per_GPa": null, "kinetic_energy_and_motion": "O 100%; turns P₂O₇ groups"}, {"frequency_cm-1": 163, "symmetry": "Tu", "allowed_in": "infrared", "gruneisen_parameter": null, "slope_cm-1_per_GPa": null, "kinetic_energy_and_motion": "Th 71%, O 25%"}, {"frequency_cm-1": 173, "symmetry": "Tg", "allowed_in": "Raman", "gruneisen_parameter": null, "slope_cm-1_per_GPa": null, "kinetic_energy_and_motion": "O 88%; turns P₂O₇ groups"}, {"frequency_cm-1": 182, "symmetry": "Au", "allowed_in": "neither Raman nor infrared", "gruneisen_parameter": null, "slope_cm-1_per_GPa": null, "kinetic_energy_and_motion": "Th 57%, O 41%"}, {"frequency_cm-1": 186, "symmetry": "Eg", "allowed_in": "Raman", "gruneisen_parameter": null, "slope_cm-1_per_GPa": null, "kinetic_energy_and_motion": "O 85%; turns P₂O₇ groups"}, {"frequency_cm-1": 186, "symmetry": "Tg", "allowed_in": "Raman", "gruneisen_parameter": null, "slope_cm-1_per_GPa": null, "kinetic_energy_and_motion": "O 88%; turns P₂O₇ groups"}, {"frequency_cm-1": 201, "symmetry": "Eu", "allowed_in": "neither Raman nor infrared", "gruneisen_parameter": null, "slope_cm-1_per_GPa": null, "kinetic_energy_and_motion": "O 56%, Th 31%; shifts P₂O₇ groups"}, {"frequency_cm-1": 202, "symmetry": "Tu", "allowed_in": "infrared", "gruneisen_parameter": null, "slope_cm-1_per_GPa": null, "kinetic_energy_and_motion": "O 58%, Th 28%; shifts P₂O₇ groups"}, {"frequency_cm-1": 207, "symmetry": "Tu", "allowed_in": "infrared", "gruneisen_parameter": null, "slope_cm-1_per_GPa": null, "kinetic_energy_and_motion": "O 55%, Th 33%; shifts P₂O₇ groups"}, {"frequency_cm-1": 301, "symmetry": "Ag", "allowed_in": "Raman", "gruneisen_parameter": null, "slope_cm-1_per_GPa": null, "kinetic_energy_and_motion": "O 88%; bends P₂O₇ groups"}, {"frequency_cm-1": 305, "symmetry": "Tg", "allowed_in": "Raman", "gruneisen_parameter": null, "slope_cm-1_per_GPa": null, "kinetic_energy_and_motion": "O 90%; bends P₂O₇ groups"}, {"frequency_cm-1": 309, "symmetry": "Eg", "allowed_in": "Raman", "gruneisen_parameter": null, "slope_cm-1_per_GPa": null, "kinetic_energy_and_motion": "O 96%; bends P₂O₇ groups"}, {"frequency_cm-1": 332, "symmetry": "Tg", "allowed_in": "Raman", "gruneisen_parameter": null, "slope_cm-1_per_GPa": null, "kinetic_energy_and_motion": "O 89%; bends P₂O₇ groups"}, {"frequency_cm-1": 337, "symmetry": "Tg", "allowed_in": "Raman", "gruneisen_parameter": null, "slope_cm-1_per_GPa": null, "kinetic_energy_and_motion": "O 91%; bends P₂O₇ groups"}, {"frequency_cm-1": 374, "symmetry": "Tu", "allowed_in": "infrared", "gruneisen_parameter": null, "slope_cm-1_per_GPa": null, "kinetic_energy_and_motion": "O 100%; bends P₂O₇ groups"}, {"frequency_cm-1": 379, "symmetry": "Tu", "allowed_in": "infrared", "gruneisen_parameter": null, "slope_cm-1_per_GPa": null, "kinetic_energy_and_motion": "O 100%; bends P₂O₇ groups"}, {"frequency_cm-1": 381, "symmetry": "Eu", "allowed_in": "neither Raman nor infrared", "gruneisen_parameter": null, "slope_cm-1_per_GPa": null, "kinetic_energy_and_motion": "O 100%; bends P₂O₇ groups"}, {"frequency_cm-1": 511, "symmetry": "Au", "allowed_in": "neither Raman nor infrared", "gruneisen_parameter": null, "slope_cm-1_per_GPa": null, "kinetic_energy_and_motion": "O 50%, P 49%; bends P₂O₇ groups"}, {"frequency_cm-1": 518, "symmetry": "Tu", "allowed_in": "infrared", "gruneisen_parameter": null, "slope_cm-1_per_GPa": null, "kinetic_energy_and_motion": "O 51%, P 47%; bends P₂O₇ groups"}, {"frequency_cm-1": 539, "symmetry": "Eg", "allowed_in": "Raman", "gruneisen_parameter": null, "slope_cm-1_per_GPa": null, "kinetic_energy_and_motion": "O 61%, P 39%; bends P₂O₇ groups"}, {"frequency_cm-1": 544, "symmetry": "Tg", "allowed_in": "Raman", "gruneisen_parameter": null, "slope_cm-1_per_GPa": null, "kinetic_energy_and_motion": "O 62%, P 38%; bends P₂O₇ groups"}, {"frequency_cm-1": 547, "symmetry": "Tg", "allowed_in": "Raman", "gruneisen_parameter": null, "slope_cm-1_per_GPa": null, "kinetic_energy_and_motion": "O 57%, P 43%; bends P₂O₇ groups"}, {"frequency_cm-1": 554, "symmetry": "Tu", "allowed_in": "infrared", "gruneisen_parameter": null, "slope_cm-1_per_GPa": null, "kinetic_energy_and_motion": "O 66%, P 33%; bends P₂O₇ groups"}, {"frequency_cm-1": 561, "symmetry": "Eu", "allowed_in": "neither Raman nor infrared", "gruneisen_parameter": null, "slope_cm-1_per_GPa": null, "kinetic_energy_and_motion": "O 67%, P 30%; bends P₂O₇ groups"}, {"frequency_cm-1": 573, "symmetry": "Tu", "allowed_in": "infrared", "gruneisen_parameter": null, "slope_cm-1_per_GPa": null, "kinetic_energy_and_motion": "O 69%, P 29%; bends P₂O₇ groups"}, {"frequency_cm-1": 711, "symmetry": "Ag", "allowed_in": "Raman", "gruneisen_parameter": null, "slope_cm-1_per_GPa": null, "kinetic_energy_and_motion": "P 74%, O 26%; stretches P–O symmetrically"}, {"frequency_cm-1": 716, "symmetry": "Tg", "allowed_in": "Raman", "gruneisen_parameter": null, "slope_cm-1_per_GPa": null, "kinetic_energy_and_motion": "P 71%, O 29%; stretches P–O symmetrically"}, {"frequency_cm-1": 964, "symmetry": "Tu", "allowed_in": "infrared", "gruneisen_parameter": null, "slope_cm-1_per_GPa": null, "kinetic_energy_and_motion": "O 87%; stretches P–O"}, {"frequency_cm-1": 965, "symmetry": "Au", "allowed_in": "neither Raman nor infrared", "gruneisen_parameter": null, "slope_cm-1_per_GPa": null, "kinetic_energy_and_motion": "O 87%; stretches P–O"}, {"frequency_cm-1": 1063, "symmetry": "Eg", "allowed_in": "Raman", "gruneisen_parameter": null, "slope_cm-1_per_GPa": null, "kinetic_energy_and_motion": "O 59%, P 41%; stretches P–O antisymmetrically"}, {"frequency_cm-1": 1065, "symmetry": "Tg", "allowed_in": "Raman", "gruneisen_parameter": null, "slope_cm-1_per_GPa": null, "kinetic_energy_and_motion": "O 59%, P 41%; stretches P–O antisymmetrically"}, {"frequency_cm-1": 1074, "symmetry": "Tu", "allowed_in": "infrared", "gruneisen_parameter": null, "slope_cm-1_per_GPa": null, "kinetic_energy_and_motion": "O 58%, P 42%; stretches P–O antisymmetrically"}, {"frequency_cm-1": 1078, "symmetry": "Eu", "allowed_in": "neither Raman nor infrared", "gruneisen_parameter": null, "slope_cm-1_per_GPa": null, "kinetic_energy_and_motion": "O 57%, P 43%; stretches P–O antisymmetrically"}, {"frequency_cm-1": 1082, "symmetry": "Tu", "allowed_in": "infrared", "gruneisen_parameter": null, "slope_cm-1_per_GPa": null, "kinetic_energy_and_motion": "O 57%, P 43%; stretches P–O antisymmetrically"}, {"frequency_cm-1": 1101, "symmetry": "Tg", "allowed_in": "Raman", "gruneisen_parameter": null, "slope_cm-1_per_GPa": null, "kinetic_energy_and_motion": "O 84%, P 16%; stretches P–O symmetrically"}, {"frequency_cm-1": 1122, "symmetry": "Ag", "allowed_in": "Raman", "gruneisen_parameter": null, "slope_cm-1_per_GPa": null, "kinetic_energy_and_motion": "O 86%; stretches P–O symmetrically"}, {"frequency_cm-1": 1156, "symmetry": "Au", "allowed_in": "neither Raman nor infrared", "gruneisen_parameter": null, "slope_cm-1_per_GPa": null, "kinetic_energy_and_motion": "O 95%; stretches P–O antisymmetrically"}, {"frequency_cm-1": 1161, "symmetry": "Tu", "allowed_in": "infrared", "gruneisen_parameter": null, "slope_cm-1_per_GPa": null, "kinetic_energy_and_motion": "O 94%; stretches P–O antisymmetrically"}, {"frequency_cm-1": 1231, "symmetry": "Tg", "allowed_in": "Raman", "gruneisen_parameter": null, "slope_cm-1_per_GPa": null, "kinetic_energy_and_motion": "O 64%, P 36%; stretches P–O antisymmetrically"}], "bulk_modulus_GPa": 115}, "structure": {"cell": {"a": 8.983}, "sites": [["Th", "4a", 0, 0, 0], ["P", "8c", 0.3988, 0.3988, 0.3988], ["O", "4b", 0.5, 0.5, 0.5], ["O", "24d", 0.0557, 0.7392, 0.4291]], "relaxed_in": "r²SCAN", "starting_structure": "a calculated one from the Materials Project"}, "ground_state": {"method": "r²SCAN", "program": "dft", "energy_above_hull_meV_per_atom": 19, "magnetic_order": "none"}, "notes_on_the_results": {"notes": ["No shift counts as a value, since the structure is unstable as calculated.", "Its harmonic spectrum, by frozen waves, has a mode of 80i cm⁻¹ at R, so the crystal may distort at 0 K, and all of this is for the undistorted structure.", "The remaining notes are on the crystal's structure and ground state.", "Another structure of this formula, one built by analogy with a form of UP₂O₇, in space group P2_12_12_1, lies 7 meV per atom below the crystal."]}, "run_times": {"this_property": ["r²SCAN relaxation in a fixed cell, 3 runs (40 atoms, 54 k-points): from 16 s (2 steps) to 30 s (5 steps) on 16 vCPUs (AMD EPYC), summing to 71 s.", "r²SCAN DFPT Γ-point phonons with their ground state, 3 runs (40 atoms, 3×3×3 k-mesh): 94 s to 3.1 min each on 16 vCPUs (Intel Xeon), summing to 7.1 min.", "Together these used 2.2 vCPU-hours."]}}